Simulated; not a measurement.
{"formula": "Ba2Ga5Sn3", "space_group": "P-4m2", "property": "optical response and colour of a metal", "method": {"name": "r²SCAN", "program": "dft", "known_error": "In our tests on 21 metals, its reflectance near 633 nm missed the measured one by 4 percentage points in the median, but by 19 to 28 in copper, TiN and AuAl₂, and in an earlier test by 38 in VN."}, "notes": ["The spectrum is that of independent particles, without local fields or spin–orbit coupling. The free electrons' damping isn't calculated, but taken as 0.1 eV. The transitions between bands are smeared by 0.1 eV, and their lifetimes, which would smooth peaks and dips, are left out.", "A reflectance is a flat surface's at normal incidence, and the colour is that of its mirror reflection in daylight. They and ε are means over polarisations. The film is free-standing and has that mean ε, and the sunlight is AM1.5G. The sphere is far smaller than the wavelength, and a value for a range is a mean over photon energy.", "The lowest plasmon is taken as the first energy at which ε₁ rises through zero with an ε₂ under 2, or under 5 if that zero is sharp. The strongest peak of energy loss can lie far higher. Over 8 eV ε₁ often grazes zero, so the plasmon can be many eV wide, and another zero could have counted. Its energy hasn't been tested against measurement.", "The remaining notes are on the crystal's structure and ground state.", "r²SCAN puts grey tin, the reference for Sn, about 0.1 eV per atom too far below white tin, the metal (against the real difference in Mehl et al., arXiv:2010.07168). So a metal's formation energy can be about 0.1 eV too high for each Sn atom, as our fit to measured intermetallics also finds, with a wide scatter. That changes its energy above the hull only where elemental Sn is a competing phase."], "caution": "The crystal's structure or ground state is in some doubt; see the notes after the results.", "values": {"unscreened_plasma_energy_of_free_electrons_eV": 4.8, "least_unscreened_plasma_energy_over_polarisations_eV": 1.3, "polarisation_of_plasmon_and_onset": "across c", "lowest_plasmon_eV": 11.65, "interband_onset_eV": null, "reflectance_percent": {"450 nm": 62, "550 nm": 63, "633 nm": 62, "650 nm": 61}, "permittivity_at_633_nm": {"ε1": 1.3, "ε2": 32}, "interband_ε2": {"0.5 eV": 54, "0.75 eV": 36, "1 eV": 26, "1.25 eV": 23, "1.5 eV": 22, "2 eV": 31, "3 eV": 16, "5 eV": 5.6}, "colour_CIELAB": {"L*": 83, "a*": -1, "b*": 0, "C*": 1}, "sunlight_absorbed_by_an_opaque_piece_percent": 36, "daylight_through_a_10_nm_film_percent": 15, "width_of_hyperbolic_range_eV": 0.17, "absorption_of_a_small_sphere_in_water_um2_per_um3": {"400 to 700 nm": 11, "700 to 1350 nm": 4.4}, "mean_interband_ε2_from_800_to_2500_nm": 30}, "structure": {"cell": {"a": 4.986, "c": 10.643}, "sites": [["Ba", "2g", 0, 0.5, 0.2331], ["Ga", "1a", 0, 0, 0], ["Ga", "1b", 0.5, 0.5, 0], ["Ga", "1c", 0.5, 0.5, 0.5], ["Ga", "2g", 0, 0.5, 0.8954], ["Sn", "1d", 0, 0, 0.5], ["Sn", "2g", 0, 0.5, 0.6374]], "relaxed_in": "r²SCAN", "starting_structure": "a calculated one from the Alexandria database"}, "ground_state": {"method": "r²SCAN", "program": "dft", "energy_above_hull_meV_per_atom": 77, "magnetic_order": "none"}, "notes_on_the_results": {"notes": ["The free electrons' plasma energy is 4.80 eV (5.8 across c and 1.3 along c). The plasmon is given for light polarised across c, where the crystal conducts best. With the transitions between bands, the lowest plasmon lies at 11.65 eV, where that polarisation's ε₁ rises through zero and ε₂, with the free electrons' part, is 0.33.", "Up to 8 eV, the mean ε₂ of the transitions between bands has a local peak of 32 at 2.0 eV. For light polarised across c, the ε₂ of the transitions between bands is already over 1 at 0.3 eV, the lowest energy that is looked at, so no onset is given. A clear window, in which it stays under 1 just above the plasmon, is looked for only where the plasmon lies under 5 eV.", "At 633 nm, by axis, ε is −5.4 + 27i across c and 15 + 41i along c.", "The absorption of a small sphere of it in water has no strong, clear peak between 0.5 and 5 eV, but rises to 81 μm² per μm³ by 5 eV. The sphere's plasmon needs ε₁ near −3.5 and a small ε₂.", "From 0.77 eV to 0.94 eV the crystal is hyperbolic: ε₁ is negative for one polarisation and positive for another, and in both larger in size than ε₂. The loss matters least at 0.84 eV, where ε is −47 + 41i across c and 22 + 18i along c. Its lower end is set by the positive ε₁, and just beyond it ε is 20 + 20i along c. Its upper end is set by the negative ε₁, and just beyond it ε is −33 + 34i across c.", "The remaining notes are on the crystal's structure and ground state.", "Another structure of this formula, one from Alexandria in space group C2/c, lies 53 meV per atom below the crystal."]}, "run_times": {"this_property": ["r²SCAN single point with independent-particle optics (10 atoms, 216 k-points, 149 bands, k·p interpolation between the k-points): 2.8 min on 4 vCPUs (Intel Xeon)."]}}